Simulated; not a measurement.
{"formula": "MgAg3Zn2", "space_group": "P4/mmm", "property": "plasma frequency and Fermi velocity", "method": {"name": "r²SCAN", "program": "The DFT code and BoltzTraP2 26.3.1", "known_error": "In our tests on 28 metals, its plasma frequencies missed the measured ones by 13% in the median and were mostly too high, most of all in the magnets Fe and FeSn, at 1.7 and 2.6 times the measured."}, "notes": ["BoltzTraP2 interpolated the bands from 1265 irreducible k-points. The sums over the Fermi surface are at 300 K, without spin–orbit coupling. The plasma frequency is Drude's, unscreened. All electrons are taken to have one mean free path λ, which isn't calculated. Correlations that make electrons heavier are left out."], "structure": {"cell": {"a": 3.21, "c": 9.497}, "sites": [["Mg", "1a", 0, 0, 0], ["Ag", "1d", 0.5, 0.5, 0.5], ["Ag", "2h", 0.5, 0.5, 0.1829], ["Zn", "2g", 0, 0, 0.3395]], "relaxed_in": "r²SCAN", "starting_structure": "a calculated one from the Alexandria database"}, "values": {"plasma_frequency_eV": 8.37, "rms_fermi_velocity_1e5_m_per_s": 13.4, "resistivity_times_mean_free_path_1e-16_ohm_m2": 9.63, "lowest_plasma_frequency_eV": 7.35, "highest_plasma_frequency_eV": 8.84, "resistivity_times_mean_free_path_along_best_axis_1e-16_ohm_m2": 8.75, "resistivity_times_mean_free_path_along_worst_axis_1e-16_ohm_m2": 12.1}, "ground_state": {"method": "r²SCAN", "program": "dft", "energy_above_hull_meV_per_atom": 13, "magnetic_order": "none"}, "notes_on_the_results": {"notes": ["The plasma frequency is 8.84 eV in the ab plane and 7.35 along c, with a root mean square of 8.37. On their own k-mesh, these sums have 0.24 states per eV and atom at the Fermi level.", "The resistivity times λ is 8.75 × 10⁻¹⁶ Ω m² in the ab plane and 12.1 along c, with a harmonic mean of 9.63."]}, "run_times": {"this_property": ["r²SCAN single point with band energies, 5 runs (6 atoms, 432 k-points): from 10 s (bands at 84 k-points) to 30 s (bands at 320 k-points) on 4 vCPUs, summing to 96 s.", "r²SCAN single point with band energies, 2 runs (6 atoms, 432 k-points): 8 s (bands at 484 k-points) and 12 s (bands at 1,265 k-points) on 16 vCPUs (AMD EPYC).", "BoltzTraP2, band interpolation and Boltzmann transport, 4 runs (6 atoms, 4 bands): from 9 s (198 irreducible k-points) to 15 s (1,265 irreducible k-points) on 4 vCPUs (AMD EPYC), summing to 43 s.", "Together these used 15 vCPU-minutes."]}}